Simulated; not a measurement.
{"formula": "BaCuSnAs2", "space_group": "C2/m", "property": "band gap", "method": {"name": "HSE06, without phonons or spin–orbit coupling, but for the values that name the coupling", "program": "dft", "known_error": "In our tests HSE06 closed several narrow gaps, of up to 0.3 eV, and an optical one of 0.75 eV. A zero can also be false where the real crystal has a lower symmetry."}, "structure": {"cell": {"a": 13.235, "b": 4.136, "c": 9.493, "beta": 105.97}, "sites": [["Ba", "4i", 0.1146, 0, 0.2346], ["Cu", "4i", 0.1979, 0, 0.9068], ["Sn", "4i", 0.4264, 0, 0.3431], ["As", "4i", 0.1915, 0, 0.6249], ["As", "4i", 0.3843, 0, 0.0375]], "relaxed_in": "r²SCAN+rVV10", "starting_structure": "a calculated one from the Alexandria database"}, "values": {"band_gap_eV": 0.0, "band_gap_with_spin_orbit_eV": 0.0}, "ground_state": {"method": "r²SCAN+rVV10", "program": "dft", "energy_above_hull_meV_per_atom": 75, "band_gap_eV": 0.0, "band_gap_with_spin_orbit_eV": 0.0, "magnetic_order": "none"}, "notes_on_the_results": {"notes": ["When HSE06 is made self-consistent with spin–orbit coupling, there is still no gap."]}, "run_times": {"this_property": ["HSE06 single point with band energies (10 atoms, 81 k-points, bands at 12 k-points): 88 s on 16 vCPUs (Intel Xeon).", "r²SCAN+SOC single point with band energies (10 atoms, 120 k-points, with a search for the band edges over many further k-points): 1.7 min on 16 vCPUs (Intel Xeon).", "HSE06+SOC single point with band energies (10 atoms, 81 k-points, bands at 4 k-points): 5.0 min on 32 vCPUs (Intel Xeon).", "r²SCAN single point (10 atoms, 36 k-points): 15 s on 4 vCPUs (Intel Xeon).", "r²SCAN single point (10 atoms, 400 k-points): 30 s on 16 vCPUs (Intel Xeon).", "r²SCAN single point with band energies (10 atoms, 200 k-points, bands at 229 k-points): 18 s on 16 vCPUs (Intel Xeon).", "Together these used 3.7 vCPU-hours."]}}